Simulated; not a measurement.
{"guest": "S", "face": "NbSi₂(10-12)", "about": "S on the face and between the atoms under it. That bears on whether it gathers at the face of a growing film of NbSi2, or is buried in it. The face was cut from the crystal with a = 4.81, c = 6.61 Å, with Si outermost.", "coverage": "1 S atom in the cell, or 1.0 on each nm²", "method": "Plane-wave PAW DFT in VASP 6.6.1, with its usual datasets at 450 eV. rev-vdW-DF2 made the structures, from the proposals of the learned potential PET-MAD. RPBE, BEEF-vdW and r²SCAN+rVV10 are single points on those, with all lengths scaled to each one's own lattice. The face is an ideal one, in a small cell with no other defect, and energies are electronic unless they say otherwise. The slab is Nb24Si52, 10.2 Å thick with its lowest 24 atoms held, in a cell of 1.02 nm² by 23.9 Å. Its k-mesh is 2×2 shifted for structures and 4×3 shifted for energies, which are extrapolated from a Gaussian smearing of 0.2 eV, and have a dipole correction. The slab's runs have no spin, and each state was tested for a magnet from one start in rev-vdW-DF2. As the clean slab relaxed, an atom moved by 0.39 Å from the ideal cut. Against rev-vdW-DF2's, lengths are +0.5% in RPBE, +0.0% in BEEF-vdW, -0.4% in r²SCAN+rVV10. A depth is measured from the surface that a ball of radius 4 Å traces as it rolls over the film's nuclei. An atom is on the face where that is negative, shallow down to 2.15 Å, and deep from there to 4.3 Å.", "search": "PET-MAD relaxed 224 starts of the atom, on the face and under it, and found 26 minima that leave the other atoms on their sites. DFT relaxed the lowest few of each zone, and also started in up to three shallow holes where PET-MAD has no minimum. A zone's state is the lowest that ended there. Any structure in which whole planes of the film had slid was set aside, even if lower, since these values are for the unfaulted film. PET-MAD then tried 96 bands between near minima, and 48 pushes of the atom. A top is the highest saddle that DFT converged on the lowest route that was found between two states, and was followed down on both sides. A route may begin at any site on the face whose depth is less than −0.8 Å, since moves along the face are taken to be easier. A lower state or route may exist, and a hop this near the face needn't have the bulk's barrier. Last, as a test, each buried state with a film atom over 0.6 Å off its clean site was shaken at random, by about 0.08 Å an atom, and relaxed again. One such shake can miss an unstable state.", "known_errors": ["Our check against measurements, mostly quoted ones, had only lone atoms in pure metals, with no halogen and only two on a lattice site. It added the interstitials' zero-point energies. For the deepest H's energy against the enthalpy of solution in the bulk, in 14 cases (H), rev-vdW-DF2 was off by a mean 0.11 eV (24% of their mean size), and by 21% in the changes between them, which met our mark. The first figure is 42% in RPBE, 52% in BEEF-vdW and 23% in r²SCAN+rVV10. For the face's state against the deepest, beside the enthalpy of segregation, in 15 cases (C, S, Si and H), rev-vdW-DF2 was off by a mean 0.29 eV (23% of their mean size), and by 56% in the changes between them, which missed our mark. The first figure is 25% in RPBE, 25% in BEEF-vdW and 30% in r²SCAN+rVV10. Those on a lattice site were off by 0.70 eV (50%) and 0.75 eV (79%), against measurements that we had marked beforehand as weak.", "For the barriers against measured ones, most of which are of diffusion in the bulk and were set beside the inner hop's, in 15 cases (C, H, N and O), rev-vdW-DF2 was off by a mean 0.24 eV (18% of their mean size), and by 34% in the changes between them, which missed our mark. The first figure is 17% in RPBE, 19% in BEEF-vdW and 19% in r²SCAN+rVV10.", "In random samples, the differences between a case's states and tops moved by a mean 0.01 eV (1% of their mean size) and at most 0.10 eV, in 174 cases, with two more k-points each way in rev-vdW-DF2. Lone atoms' formation energies then moved by a mean 0.01 eV (1% of their mean size) and at most 0.14 eV, in 171 cases. The Bader charges' grid wasn't tested.", "Our DFT code, a second code with its own datasets, differed on the energies between states and tops by a mean 0.02 eV (1% of their mean size) and at most 0.14 eV, in 122 cases, and in r²SCAN+rVV10 by a mean 0.02 eV (1% of their mean size) and at most 0.15 eV, in 122 cases. It didn't repeat the formation energies.", "On lattice sites, a larger slab moved those differences in rev-vdW-DF2 by a mean 0.11 eV (13% of their mean size) and at most 0.53 eV, in 18 cases, and the formation energies by a mean 0.09 eV (5% of their mean size) and at most 0.59 eV, in 20 cases.", "Between the atoms, a larger slab moved those differences in rev-vdW-DF2 by a mean 0.08 eV (4% of their mean size) and at most 0.37 eV, in 9 cases, and the formation energies by a mean 0.05 eV (4% of their mean size) and at most 0.20 eV, in 9 cases.", "With three times the starts, on the same potential, 1 of 119 states and 1 of 15 tops were new or over 0.05 eV lower."], "states": {"on the face": {"formation_energy_eV": {"from": "H2S less H2, in the gas", "rev-vdW-DF2": -2.22, "RPBE": -1.66, "BEEF-vdW": -2.02, "r²SCAN+rVV10": -2.18, "range": "0.56 eV, 28% of their mean size", "signs": "agree"}, "in_rev-vdW-DF2": {"depth_Å": -1.76, "height_over_the_clean_face's_outermost_atoms_Å": 0.53, "nearest_neighbours_Å": {"Si": [2.2], "Nb": [2.51, 2.56]}, "bader_charge_e": -1.04, "largest_move_of_a_film_atom_Å": 0.95, "strain_energy_of_the_film_without_its_guests_on_the_structures_mesh_eV": 0.55, "wavenumbers_cm-1": "196 241 308", "it_and_its_neighbours_Å": "S 0.00 0.00 0.53; Si 2.11 -0.09 -0.10; Nb -1.09 1.51 -1.15; Nb 0.12 -1.55 -1.51"}}, "shallow": {"formation_energy_eV": {"from": "H2S less H2, in the gas", "rev-vdW-DF2": 2.75, "RPBE": 3.41, "BEEF-vdW": 3.21, "r²SCAN+rVV10": 3.17, "range": "0.66 eV, 21% of their mean size", "signs": "agree"}, "energy_over_that_on_the_face_eV": {"rev-vdW-DF2": 4.98, "RPBE": 5.07, "BEEF-vdW": 5.23, "r²SCAN+rVV10": 5.36, "range": "0.38 eV, 7% of their mean size", "signs": "agree"}, "in_rev-vdW-DF2": {"depth_Å": 1.32, "height_over_the_clean_face's_outermost_atoms_Å": -2.28, "nearest_neighbours_Å": {"Si": [2.24, 2.36, 2.36], "Nb": [2.3, 2.61, 2.69]}, "bader_charge_e": -1.35, "largest_move_of_a_film_atom_Å": 1.23, "strain_energy_of_the_film_without_its_guests_on_the_structures_mesh_eV": 4.23, "wavenumbers_cm-1": "216 284 439", "it_and_its_neighbours_Å": "S 0.00 0.00 -2.28; Si -2.11 0.73 -2.53; Nb 1.06 -0.78 -0.40; Si 0.85 -0.95 -4.27; Si 0.73 1.93 -3.44; Nb -0.46 2.34 -1.22; Nb -1.67 -1.88 -3.25"}}, "deep": {"formation_energy_eV": {"from": "H2S less H2, in the gas", "rev-vdW-DF2": 3.71, "RPBE": 4.28, "BEEF-vdW": 4.02, "r²SCAN+rVV10": 3.88, "range": "0.57 eV, 14% of their mean size", "signs": "agree"}, "energy_over_that_on_the_face_eV": {"rev-vdW-DF2": 5.93, "RPBE": 5.94, "BEEF-vdW": 6.04, "r²SCAN+rVV10": 6.07, "range": "0.14 eV, 2% of their mean size", "signs": "agree"}, "in_rev-vdW-DF2": {"depth_Å": 3.87, "height_over_the_clean_face's_outermost_atoms_Å": -4.48, "nearest_neighbours_Å": {"Si": [2.26, 2.28, 2.3, 2.36], "Nb": [2.62, 2.64, 2.65, 2.66]}, "bader_charge_e": -1.57, "largest_move_of_a_film_atom_Å": 0.83, "strain_energy_of_the_film_without_its_guests_on_the_structures_mesh_eV": 3.97, "wavenumbers_cm-1": "238 284 297", "it_and_its_neighbours_Å": "S 0.00 0.00 -4.48; Si 1.64 -1.35 -5.23; Si 0.33 2.26 -4.48; Si -1.66 -0.42 -6.01; Si -0.52 -0.43 -2.22; Nb 2.38 0.73 -3.67; Nb -1.25 -2.30 -4.08; Nb -2.41 0.73 -3.64; Nb 1.17 0.92 -6.68"}}}, "barriers": {"rates": "By transition-state theory for one atom, at kT/h over the highest in free energy of the top and the two states, with no tunnelling or count of equivalent paths. Only that atom vibrates, harmonically and as in rev-vdW-DF2, with modes under 50 cm⁻¹ raised to that. At a top it has the two modes across its own motion.", "°C": [200, 300, 400], "from the face to the shallow state": {"route": "PET-MAD's route has 4 saddles, of which DFT tried the highest 3. DFT tried the tops of 3 routes.", "inward": {"barrier_eV": {"rev-vdW-DF2": 5.21, "RPBE": 5.29, "BEEF-vdW": 5.42, "r²SCAN+rVV10": 5.59, "range": "0.38 eV, 7% of their mean size"}, "rev-vdW-DF2_zero_point_change_to_the_top_eV": -0.01, "rev-vdW-DF2_prefactor_at_300_°C_per_s": "4.2e+12", "log10_rate_constant_per_s": {"rev-vdW-DF2": [-42.8, -33.1, -26.3], "RPBE": [-43.7, -33.8, -26.9], "BEEF-vdW": [-45.0, -34.9, -27.9], "r²SCAN+rVV10": [-46.8, -36.4, -29.1], "range": [4.0, 3.3, 2.8]}}, "outward": {"barrier_eV": {"rev-vdW-DF2": 0.23, "RPBE": 0.22, "BEEF-vdW": 0.19, "r²SCAN+rVV10": 0.23, "range": "0.04 eV, 18% of their mean size"}, "rev-vdW-DF2_zero_point_change_to_the_top_eV": -0.02, "rev-vdW-DF2_prefactor_at_300_°C_per_s": "6.3e+12", "log10_rate_constant_per_s": {"rev-vdW-DF2": [10.5, 10.9, 11.2], "RPBE": [10.6, 11.0, 11.3], "BEEF-vdW": [11.0, 11.3, 11.5], "r²SCAN+rVV10": [10.5, 10.9, 11.2], "range": [0.5, 0.4, 0.3]}}, "top_in_rev-vdW-DF2": {"depth_Å": 1.27, "height_over_the_clean_face's_outermost_atoms_Å": -2.18, "nearest_neighbours_Å": {"Si": [2.26, 2.32, 2.45], "Nb": [2.3, 2.58]}, "bader_charge_e": -1.32, "largest_move_of_a_film_atom_Å": 1.37, "strain_energy_of_the_film_without_its_guests_on_the_structures_mesh_eV": 4.55, "wavenumbers_cm-1": "245 355", "it_and_its_neighbours_Å": "S 0.00 0.00 -2.18; Si -2.13 0.66 -2.52; Nb 1.22 -0.58 -0.32; Si 0.68 1.84 -3.42; Si 0.80 -1.04 -4.24; Nb -0.53 2.33 -1.21"}, "minima_on_its_two_sides_in_rev-vdW-DF2": {"outer": {"is": "with one of the film's atoms moved by over 1.5 Å", "depth_Å": 0.48, "eV_against_the_top_on_the_structures_mesh": -0.56}, "inner": {"is": "shallow", "depth_Å": 1.33, "eV_against_the_top_on_the_structures_mesh": -0.23}}}, "from the shallow state to the deep state": {"route": "PET-MAD's route has 13 saddles, of which DFT tried the highest 1.", "inward": {"no_single_barrier_or_rate": "In rev-vdW-DF2 on the structures' mesh, the route passes a minimum 2.78 eV under this state, at a depth of 2.2 Å, from which it has to climb 3.82 eV. That minimum would hold the atom, and the top's height wouldn't give the time that this way takes.", "top_over_this_state_eV": {"rev-vdW-DF2": 1.06, "RPBE": 0.99, "BEEF-vdW": 0.95, "r²SCAN+rVV10": 0.94, "range": "0.12 eV, 12% of their mean size"}}, "outward": {"no_single_barrier_or_rate": "In rev-vdW-DF2 on the structures' mesh, the route passes a minimum 3.72 eV under this state, at a depth of 2.2 Å, from which it has to climb 3.01 eV. That minimum would hold the atom, and the top's height wouldn't give the time that this way takes.", "top_over_this_state_eV": {"rev-vdW-DF2": 0.1, "RPBE": 0.12, "BEEF-vdW": 0.14, "r²SCAN+rVV10": 0.23, "range": "0.13 eV, 88% of their mean size"}}, "top_in_rev-vdW-DF2": {"depth_Å": 3.54, "height_over_the_clean_face's_outermost_atoms_Å": -4.14, "nearest_neighbours_Å": {"Si": [2.25, 2.29, 2.32, 2.42], "Nb": [2.5, 2.51, 2.73]}, "bader_charge_e": -1.47, "largest_move_of_a_film_atom_Å": 1.15, "strain_energy_of_the_film_without_its_guests_on_the_structures_mesh_eV": 3.72, "wavenumbers_cm-1": "278 307", "it_and_its_neighbours_Å": "S 0.00 0.00 -4.14; Si 1.58 -1.12 -5.28; Si -0.91 -0.23 -2.05; Si 0.01 2.28 -4.56; Si -1.57 -0.04 -5.98; Nb -1.36 -2.10 -4.04; Nb 2.29 0.92 -3.69; Nb -2.51 0.98 -3.69"}, "minima_on_its_two_sides_in_rev-vdW-DF2": {"outer": {"is": "with one of the film's atoms moved by over 1.5 Å", "depth_Å": 2.34, "eV_against_the_top_on_the_structures_mesh": -3.67}, "inner": {"is": "deep", "depth_Å": 3.87, "eV_against_the_top_on_the_structures_mesh": -0.1}}}}, "doubts": ["Some of these results are doubtful; see the notes after them."], "notes_on_the_results": {"doubts": ["The shallow state has one of the film's atoms 1.2 Å off its site, so its energy includes that rearrangement.", "The shallow state isn't the lowest that was found. A structure with one of the film's atoms moved by over 1.5 Å lies 2.79 eV lower, in rev-vdW-DF2 on the structures' mesh, and such structures weren't sought for themselves.", "The deep state isn't the lowest that was found. A structure with one of the film's atoms moved by over 1.5 Å lies 3.57 eV lower, in rev-vdW-DF2 on the structures' mesh, and such structures weren't sought for themselves.", "The top before the shallow state may be too high, as another route couldn't be settled in DFT. Its proposed saddle didn't converge.", "The top before the shallow state is mainly a motion of other atoms than the one that goes in, so its prefactors are rough."]}, "run_times": ["rev-vdW-DF2 single points on a crystal at several volumes in VASP (9 atoms): 774 s on 16 vCPUs (AMD EPYC).", "RPBE single points on a crystal at several volumes in VASP (9 atoms): 153 s on 16 vCPUs (AMD EPYC).", "BEEF-vdW single points on a crystal at several volumes in VASP (9 atoms): 795 s on 16 vCPUs (AMD EPYC).", "r²SCAN+rVV10 single points on a crystal at several volumes in VASP (9 atoms): 637 s on 16 vCPUs (AMD EPYC).", "a search with the learned potential PET-MAD, 6 runs (76 to 77 atoms): 18 to 9,615 s each on 16 vCPUs (AMD EPYC, Intel Xeon).", "rev-vdW-DF2 relaxation of a slab in VASP, with the learned potential PET-MAD choosing the steps, 20 runs (76 to 77 atoms): 364 to 2,971 s each on 16 vCPUs (AMD EPYC, Intel Xeon).", "rev-vdW-DF2 single point on a slab in VASP, with Bader's charges by critic2, 7 runs (76 to 77 atoms): 464 to 760 s each on 16 vCPUs (AMD EPYC, Intel Xeon).", "RPBE, BEEF-vdW and r²SCAN+rVV10 single points on a slab in VASP, 6 runs (76 to 77 atoms): 3,449 to 6,399 s each on 16 vCPUs (AMD EPYC).", "rev-vdW-DF2 test for spin in VASP (76 atoms): 903 s on 16 vCPUs (AMD EPYC).", "rev-vdW-DF2 test for spin, force constants of a guest, and single point without it in VASP, 5 runs (77 atoms): 1,256 to 2,860 s each on 16 vCPUs (AMD EPYC, Intel Xeon).", "rev-vdW-DF2 search for a saddle in VASP, with the learned potential PET-MAD choosing the steps, 6 runs (77 atoms): 1,114 to 2,521 s each on 16 vCPUs (AMD EPYC, Intel Xeon).", "rev-vdW-DF2 band between two minima in VASP, with the learned potential PET-MAD choosing the steps, 2 runs (77 atoms): 1,188 to 11,444 s each on 32 vCPUs (AMD EPYC).", "rev-vdW-DF2 relaxations from a saddle's two sides in VASP, with the learned potential PET-MAD choosing the steps, 2 runs (77 atoms): 2,329 to 3,187 s each on 16 vCPUs (AMD EPYC).", "rev-vdW-DF2 relaxation of a molecule, and its single points in four functionals, in VASP, 2 runs (2 to 3 atoms): 132 to 206 s each on 16 vCPUs (AMD EPYC)."]}